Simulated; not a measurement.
{"formula": "Cs3NaCr2Br9", "space_group": "P-3m1", "property": "electric field gradients and quadrupole couplings", "method": {"name": "r²SCAN+U+rVV10 (U = 1 eV on Cr)", "program": "dft", "known_error": "In our tests on 74 crystals, none a known magnet or with a U, 83 quadrupole couplings lay typically 10% from the measured ones, but small ones can be far off, and in four salts with nearly degenerate d orbitals Fe's Mössbauer splittings were mostly 1.6 to 3 times too large."}, "notes": ["The gradients are for atoms at rest. Vzz is the tensor's principal value of largest size. A coupling is the size of eQVzz/h, for the isotope's tabulated quadrupole moment Q (Stone, IAEA, INDC(NDS)-0833, 2021). A site's number counts its element's sites in the structure's order.", "The remaining notes are on the crystal's structure and ground state.", "In our tests on five chlorides and bromides, the gap in r²SCAN with a U was up to 1.5 eV too narrow.", "r²SCAN+U+rVV10 can choose the wrong magnetic order, or give one to a crystal that really has none."], "caution": "The crystal's structure or ground state is in some doubt; see the notes after the results.", "structure": {"cell": {"a": 7.563, "c": 9.327}, "sites": [["Cs", "1a", 0, 0, 0], ["Cs", "2d", "1/3", "2/3", 0.3389], ["Na", "1b", 0, 0, 0.5], ["Cr", "2d", "1/3", "2/3", 0.836], ["Br", "3e", 0.5, 0, 0], ["Br", "6i", 0.1741, 0.8259, 0.6825]], "relaxed_in": "r²SCAN+U+rVV10 (U = 1 eV on Cr)", "starting_structure": "a calculated one from the Alexandria database"}, "values": {"sites": {"Cs1": {"Vzz_1e21_V_per_m2": -1.38, "asymmetry": 0.32, "isotope": "133Cs", "quadrupole_coupling_size_MHz": 0.114, "highest_NQR_line_MHz": 0.024}, "Cs2": {"Vzz_1e21_V_per_m2": 1.02, "asymmetry": 0.77, "isotope": "133Cs", "quadrupole_coupling_size_MHz": 0.085, "highest_NQR_line_MHz": 0.017}, "Na": {"Vzz_1e21_V_per_m2": -0.37, "asymmetry": 0.14, "isotope": "23Na", "quadrupole_coupling_size_MHz": 0.927, "highest_NQR_line_MHz": 0.465}, "Cr": {"Vzz_1e21_V_per_m2": -5.38, "asymmetry": 0.02, "isotope": "53Cr", "quadrupole_coupling_size_MHz": 19.5, "highest_NQR_line_MHz": 9.76}, "Br1": {"Vzz_1e21_V_per_m2": 35.0, "asymmetry": 0.01, "Vzz_axis": "towards a neighbouring Cr", "isotope": "79Br", "quadrupole_coupling_size_MHz": 261, "highest_NQR_line_MHz": 131}, "Br2": {"Vzz_1e21_V_per_m2": 25.9, "asymmetry": 0.03, "Vzz_axis": "at 2° to its shortest bond (to Cr)", "isotope": "79Br", "quadrupole_coupling_size_MHz": 194, "highest_NQR_line_MHz": 96.8}}}, "ground_state": {"method": "r²SCAN+U+rVV10", "program": "dft", "energy_above_hull_meV_per_atom": 28, "magnetic_order": "ferromagnetic", "kind_of_order_is_decided_in_this_method": false}, "notes_on_the_results": {"notes": ["By Löwdin's projections, Br1's p orbital along the axis of Vzz holds 1.65 electrons, and the two across it 1.88 each on average; Br2's p orbital along the axis of Vzz holds 1.69 electrons, and the two across it 1.87 each on average. These counts move charge from anions to cations, so they compare only between sites with like neighbours, and to about 0.03 electron. In our tests such counts followed large changes of a gradient, but not always those of about 10%.", "The gradients are those of the magnetic state, whose order, uneven filling of the orbitals or slight distortion can give a site a gradient or an asymmetry that the structure's symmetry forbids. Where it makes a site's atoms differ, the largest is given. Vzz runs from +32.3 to +35.0 at Br1 and from +19.7 to +25.9 at Br2. An NQR line leaves out the hyperfine field of that order, which would split it.", "The remaining notes are on the crystal's structure and ground state.", "The magnetic order is undecided, since an order that lay near or below parallel spins in rougher runs has no final run on this structure.", "A distortion to a lower symmetry strains the crystal by up to 0.9% and shifts atoms by up to 0.05 Å, which is averaged out in the structure that is given.", "The electrons with a U may settle in several states, and this is the lowest that a search found in this cell."]}, "run_times": {"this_property": ["r²SCAN+U+rVV10 single point with electric field gradients (30 atoms, 128 k-points, spin-polarised): 4.3 min on 16 vCPUs (Intel Xeon).", "r²SCAN+U+rVV10 single point (30 atoms, 128 k-points, spin-polarised): 14 min on 16 vCPUs (Intel Xeon).", "Together these used 4.9 vCPU-hours."]}}